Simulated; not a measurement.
{"formula": "CuIn2GeO6", "space_group": "P1", "property": "magnetic ground state among collinear orders", "method": {"name": "r²SCAN+U (U = 3 eV on Cu)", "program": "dft", "known_error": "It can choose the wrong order, or give one to a crystal that really has none, and on three antiferromagnets of divalent Cu in our tests, r²SCAN with a U made the strongest coupling 1.3 to 1.9 times the measured one. Its competing phases and elements may have used any of our builds. Put on one zero, their energies agreed within 0.13 meV per atom in nine of ten, but about one magnetic run in fifty ended in another state."}, "notes": ["The moments are spins alone, and a site's is that within a sphere whose radius is about 0.4 of its atom's shortest bond.", "A label such as O1 counts that element's sites, in the structure's order.", "In our tests on ten oxides and oxychlorides of divalent Cu, the gap in r²SCAN with a U missed measured ones by 0.4 eV on average, and was from 1.0 too narrow to 0.4 too wide."], "caution": "Some of these results are doubtful; see the notes after them.", "structure": {"cell": {"a": 5.149, "b": 5.296, "c": 5.415, "alpha": 62.66, "beta": 89.82, "gamma": 61.66}, "sites": [["Cu", "1a", 0, 0, 0], ["In", "1a", 0.2155, 0.5556, 0.6475], ["In", "1a", 0.7306, 0.5435, 0.1621], ["Ge", "1a", 0.5088, 0.9765, 0.5246], ["O", "1a", 0.1525, 0.0699, 0.3098], ["O", "1a", 0.2992, 0.0693, 0.8022], ["O", "1a", 0.4226, 0.4089, 0.3389], ["O", "1a", 0.6125, 0.527, 0.7816], ["O", "1a", 0.7796, 0.8286, 0.3127], ["O", "1a", 0.8833, 0.8161, 0.8081]], "relaxed_in": "r²SCAN+U (U = 3 eV on Cu)", "starting_structure": "a calculated one from the Alexandria database"}, "values": {"magnetic_order": "antiferromagnetic", "kind_of_order_is_decided_in_this_method": true, "net_moment_μB_per_formula_unit": 0.0, "site_moments_μB": {"Cu": [0.72, -0.72], "O1": [0.05, -0.05], "O2": [0.07, -0.07], "O5": [0.04, -0.04], "O6": [0.07, -0.07]}, "list_of_orders": [{"order": "the ground state's order (spins opposed in none of the Cu–Cu pairs at 5.15 Å, all at 5.30 Å and all at 5.41 Å)", "energy_meV_per_magnetic_atom": -0.7}, {"order": "spins opposed in all of the Cu–Cu pairs at 5.15 Å, none at 5.30 Å and all at 5.41 Å", "energy_meV_per_magnetic_atom": -0.3}, {"order": "spins opposed in none of the Cu–Cu pairs at 5.15 Å, none at 5.30 Å and all at 5.41 Å", "energy_meV_per_magnetic_atom": -0.2}, {"order": "spins opposed in all of the Cu–Cu pairs at 5.15 Å, all at 5.30 Å and all at 5.41 Å", "energy_meV_per_magnetic_atom": -0.2}, {"order": "parallel spins", "energy_meV_per_magnetic_atom": 0}]}, "ground_state": {"method": "r²SCAN+U", "program": "dft", "energy_above_hull_meV_per_atom": 66}, "notes_on_the_results": {"notes": ["By their coarse meshes of k-points, the list's energies can be several meV off.", "The lowest orders that were compared lie within 1 meV per magnetic atom of each other, so in this method the crystal would order only below about 10 K, if at all, unless other pairs of spins couple more strongly.", "Spins are parallel out to 5.15 Å, and opposed in all of the Cu–Cu pairs at 5.30 Å and in all at 5.35 Å. The spins form alternating (011) layers, 4.3 Å apart.", "This is the lowest state found from nine collinear starts. The list's distances and energies, per Cu, are from rougher runs with fewer k-points, on the structure relaxed from parallel spins. With the full k-points, and relaxed only where that promised a gain, this state lies 0.7 meV per Cu below parallel spins. Relaxing this order promised next to no gain, so its structure is the one to which the parallel start relaxed. The list leaves out further states, from +0.1 up.", "The electrons with a U may settle in several states, and this is the lowest that a search found in this cell."]}}